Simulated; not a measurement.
{"series": "V on Zn's site in ZnO, at each charge, as a scatterer of heat", "what_changes": "the charge", "about": "These values are gathered from the members' own records, and the series may have further members that aren't given here. A pair of members is compared in the methods that have both. The methods disagree on it if two put it in opposite orders, each by more than any stated margin, and it's otherwise too close to tell if one is within that margin. Signs are counted likewise. A percentage is null where the mean size is within the margin. Agreement between methods doesn't show that they're right.", "quantities": [{"quantity": "the thermal resistivity that 1e20 defects per cm³ add at 300 K, in m K/kW", "methods_and_checks": ["Each value is from VASP's force constants in that method, our T-matrix for one defect, and phono3py's Boltzmann equation, with our own sum over the three lowest branches. HSE06 and PBEsol take part of their force constants from r²SCAN, so the three aren't independent. Scattering by free carriers is left out, and for dopants that give them the measured added resistivity is typically four times r²SCAN's. For other impurities r²SCAN's is typically off by a factor of 1.6, either way. Both missed our pass mark of 1.5. Defects nearly always lower the conductivity, so the tally of signs says little here."], "members": [{"member": "a charge of +3", "r²SCAN": 20.0, "HSE06": 19.8, "PBEsol": 20.2}, {"member": "a charge of +1", "r²SCAN": 2.34, "HSE06": 1.88}], "agreement": {"all methods": {"on_each_member's_sign": {"agree": 2, "disagree": 0}, "on_each_pair's_order": {"agree": 1, "disagree": 0}}, "HSE06 against r²SCAN": {"on_each_member's_sign": {"agree": 2, "disagree": 0}, "on_each_pair's_order": {"agree": 1, "disagree": 0}, "mean_difference": -0.33, "mean_absolute_difference_as_percent_of_the_mean_size": 3.0, "mean_absolute_difference_in_changes_between_members_as_percent_of_their_mean_size": 1.5}}}, {"quantity": "the fall in the conductivity, as a mean over directions, at 300 K with 1e20 defects per cm³, in per cent", "methods_and_checks": ["Each value is from VASP's force constants in that method, our T-matrix for one defect, and phono3py's Boltzmann equation, with our own sum over the three lowest branches. HSE06 and PBEsol take part of their force constants from r²SCAN, so the three aren't independent. Scattering by free carriers is left out, and for dopants that give them the measured added resistivity is typically four times r²SCAN's. For other impurities r²SCAN's is typically off by a factor of 1.6, either way. Both missed our pass mark of 1.5. Defects nearly always lower the conductivity, so the tally of signs says little here."], "members": [{"member": "a charge of +3", "r²SCAN": 47.7, "HSE06": 50.5, "PBEsol": 47.1}, {"member": "a charge of +1", "r²SCAN": 9.7, "HSE06": 8.8}], "agreement": {"margin": 1.0, "all methods": {"on_each_member's_sign": {"agree": 2, "disagree": 0}, "on_each_pair's_order": {"agree": 1, "disagree": 0}}, "HSE06 against r²SCAN": {"on_each_member's_sign": {"agree": 2, "disagree": 0}, "on_each_pair's_order": {"agree": 1, "disagree": 0}, "mean_difference": 0.95, "mean_absolute_difference_as_percent_of_the_mean_size": 6.4, "mean_absolute_difference_in_changes_between_members_as_percent_of_their_mean_size": 9.7}}}, {"quantity": "the guest's mean stiffness against being moved alone, as a change in per cent from that of the atom that it replaces", "methods_and_checks": ["Each value is from VASP's force constants in that method, our T-matrix for one defect, and phono3py's Boltzmann equation, with our own sum over the three lowest branches. HSE06 and PBEsol take part of their force constants from r²SCAN, so the three aren't independent. Scattering by free carriers is left out, and for dopants that give them the measured added resistivity is typically four times r²SCAN's. For other impurities r²SCAN's is typically off by a factor of 1.6, either way. Both missed our pass mark of 1.5."], "members": [{"member": "a charge of +3", "r²SCAN": 292.0, "HSE06": 322.0, "PBEsol": 292.0}, {"member": "a charge of +1", "r²SCAN": 72.0, "HSE06": 79.0}], "agreement": {"margin": 2.0, "all methods": {"on_each_member's_sign": {"agree": 2, "disagree": 0}, "on_each_pair's_order": {"agree": 1, "disagree": 0}}, "HSE06 against r²SCAN": {"on_each_member's_sign": {"agree": 2, "disagree": 0}, "on_each_pair's_order": {"agree": 1, "disagree": 0}, "mean_difference": 18.5, "mean_absolute_difference_as_percent_of_the_mean_size": 10.2, "mean_absolute_difference_in_changes_between_members_as_percent_of_their_mean_size": 10.5}}}]}